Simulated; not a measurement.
{"formula": "InGaP2", "space_group": "I-42d", "property": "point defect", "of": {"defect": "interstitial P"}, "method": {"name": "r²SCAN supercell at one k-point, searched from several starting structures in PBEsol, corrected for its size, and set against HSE06's band edges", "program": "VASP 6.6.1, with our DFT code for the band edges and the permittivity, and pydefect 0.10.1 for the correction", "known_error": "This sort of defect wasn't checked systematically, but donors' levels deeper than 0.1 eV were 0.4 eV from measured ones on average, and anion vacancies' 0.6 eV; formation energies were 0.5 eV off for Schottky and Frenkel pairs, nearly all in halides, and a like calculation of neutral oxygen vacancies was 0.8 eV off."}, "notes": ["Charges from +1 to −3 were calculated, in a supercell of 48 atoms whose images lie 10.6 Å apart. There, at one mean-value k-point, away from Γ, VASP relaxed 17 defect structures with PBEsol, and then, with r²SCAN, the best at each charge that the defect held. A relaxation stops, often at its first step in the second functional, once it is predicted to gain under 4 meV more in the first or 8 meV in the second, and that gain is counted. One that runs out of steps may have up to 50 meV left. The size correction (after Kumagai and Oba) uses a static permittivity of 12.1 to 12.2 by axis.", "Each charge's spin was chosen in PBEsol, at a k-point that splits degenerate levels, so a higher one may be the true one. Only its likeliest places were calculated, so a lower one may have been missed. Only the nearest neighbours are listed, so longer bonds may be left out.", "The remaining notes are on the crystal's structure and ground state.", "The gap in r²SCAN is typically 20 to 30% too narrow, by our tests."], "caution": "Some of these results are doubtful; see the notes after them.", "structure": {"cell": {"a": 5.69, "c": 11.279}, "sites": [["In", "4a", 0, 0, 0], ["Ga", "4b", 0, 0, 0.5], ["P", "8d", 0.2771, 0.25, 0.125]], "relaxed_in": "r²SCAN", "starting_structure": "a calculated one from the Alexandria database"}, "values": {"host_band_gap_eV": 1.97, "stable_charges": [1, 0, -1], "transition_levels": [{"charges": "+1/0", "above_valence_band_eV": 0.99, "below_conduction_band_eV": 0.97}, {"charges": "0/-1", "above_valence_band_eV": 1.28, "below_conduction_band_eV": 0.68}], "formation_energy_with_fermi_level_at_valence_band_top_eV": {"+1": 2.23, "0": 3.22, "-1": 4.51}, "formation_energy_with_fermi_level_in_mid_gap_eV": 3.21, "growth_for_these_energies": {"favours_the_defect": "most", "chemical_potentials_from_elements_at_0_K_eV": {"P": 0.0}, "in_equilibrium_with": ["the phases into which the crystal would decompose, in its place", "elemental P"]}, "opposite_growth": {"chemical_potentials_from_elements_at_0_K_eV": {"P": -0.76}, "in_equilibrium_with": ["the phases into which the crystal would decompose, in its place", "elemental In", "solid GaP from the Materials Project"], "adds_to_formation_energy_eV": 0.75}, "unpaired_electrons": {"+1": 0, "0": 1, "-1": 0}, "capture_of_a_carrier": {"charge_before": 0, "captures": "hole", "zero_phonon_line_eV": 0.99, "relaxation_energy_eV": 0.76, "mean_phonon_energy_meV": null, "huang_rhys_factor": null, "classical_barrier_to_nonradiative_capture_eV": null, "emission_peak_if_radiative_eV": null, "emission_width_at_300_K_eV": null}}, "ground_state": {"method": "r²SCAN", "program": "our DFT code", "energy_above_hull_meV_per_atom": 12, "magnetic_order": "none"}, "notes_on_the_results": {"notes": ["Aligned by the mean electrostatic potential, HSE06's valence-band top lies 0.25 eV below r²SCAN's, and its conduction-band bottom 0.13 eV above r²SCAN's, whose gap is 1.59 eV with the supercell's settings. Unless it is said below, a deep level stays put while those edges move, so its depth changes by that edge's shift.", "At a charge of −1, it has 1 P at 2.17 Å, 1 Ga at 2.23 Å and 1 In at 2.59 Å, and one P atom has moved 1.0 Å away from it. At a charge of 0, with one unpaired electron and 48% of the atoms' spin on one P, it has 1 P at 2.11 Å and 1 Ga at 2.25 Å, and one P atom has moved 0.9 Å away from it. At a charge of +1, it has 2 P at 2.20 Å and 1 In at 2.42 Å, and one In atom has moved 1.1 Å away from it.", "These energies put the crystal 12 meV per atom above its competing phases of other formulas, which is within the functional's error, so it is taken as level with them, which narrows the chemical potentials' range or fixes them.", "At a charge of 0 the defect can capture a hole from the valence-band top, which frees 0.99 eV. The atoms then rearrange, by 33.6 amu^½ Å in mass-weighted distance, and give 0.76 eV to phonons, so the emission peaks at 0.24 eV. Of that relaxation, 0.04 eV is the correction for the cell's size, mostly for the ions' polarisation beyond it. The motion and its forces are only those within the cell. An atom moves by 1.5 Å or more, so that distance is too long if a like site lies nearer. By the forces that set off that motion, the phonons' mean energy is 15 meV, and so the Huang–Rhys factor is 50. That makes the band 0.25 eV wide at half its height in the cold, and 0.47 eV at 300 K. The two states' parabolas cross 0.02 eV up, which is the classical barrier to capture without light. Any error in HSE06's gap passes into these energies. One pair of parabolas doesn't describe so long a move, so the phonons' energy, the Huang–Rhys factor and the barrier can't be trusted. By these energies so much of what the capture frees goes to phonons that it would hardly give light, so its peak and width are only for information. In our tests in GaN, this method's emission peaks were 0.15 to 0.9 eV too low.", "With the Fermi level at the valence-band top, the formation energy is 10.84 eV at a charge of −3. By these runs that charge is never stable, and in a larger cell the defect may not keep it.", "The remaining notes are on the crystal's structure and ground state.", "Learned potentials relaxed some other structures of this formula and put them higher, and DFT didn't calculate them, so one may still be lower."]}, "run_times": {"this_property": ["Our DFT code, r²SCAN single point (8 atoms, 75 k-points): 7 s on 4 vCPUs (AMD EPYC).", "Our DFT code, HSE06 single point with band energies (8 atoms, 75 k-points, bands at 3 k-points): 41 s on 16 vCPUs (Intel Xeon).", "Our DFT code, r²SCAN single point with band energies (8 atoms, 5×5×5 k-mesh, bands at 4 k-points): 5 s on 4 vCPUs (AMD EPYC).", "Our DFT code, r²SCAN DFPT Γ-point phonons, permittivity and Born charges with their ground state (8 atoms, 75 k-points, 8×8×8 k-mesh for the density and further k-points of its own for the field's response): 34 s on 16 vCPUs (AMD EPYC).", "pydefect, finite-size charge corrections, 20 runs: 2 to 3 s each on 4 vCPUs, summing to 41 s.", "Its runs, timed or not, include those on the perfect crystal, and any on an element, but not those behind its hull of competing phases."]}}